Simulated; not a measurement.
{"formula": "LiTbCu2P2", "space_group": "P-3m1", "property": "band gap", "method": {"name": "HSE06, without phonons or spin–orbit coupling", "program": "our DFT code", "known_error": "In our tests HSE06 closed several narrow gaps, of up to 0.3 eV, and an optical one of 0.75 eV. A zero can also be false where the real crystal has a lower symmetry."}, "notes": ["The remaining notes are on the crystal's structure and ground state.", "Tb is calculated as trivalent, with its 4f electrons held in the core, so their moment and levels are left out. Its PAW file is pslibrary's, regenerated with an added f projector that was set by agreement with VASP."], "values": {"band_gap_eV": 0.0}, "structure": {"cell": {"a": 3.966, "c": 6.604}, "sites": [["Li", "1a", 0, 0, 0], ["Tb", "1b", 0, 0, 0.5], ["Cu", "2d", "1/3", "2/3", 0.1696], ["P", "2d", "1/3", "2/3", 0.7641]], "relaxed_in": "r²SCAN", "starting_structure": "a calculated one from the Materials Project"}, "ground_state": {"method": "r²SCAN", "program": "our DFT code", "energy_above_hull_meV_per_atom": 0, "band_gap_eV": 0.0, "magnetic_order_without_4f_moments": "none"}, "run_times": {"this_property": ["Our DFT code, HSE06 single point with band energies (6 atoms, 196 k-points, bands at 2 k-points): 27 s on 16 vCPUs (AMD EPYC)."]}}